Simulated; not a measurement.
{"property": "core-level binding energies and their shifts (XPS)", "surface": "hydroxylated bixbyite In₂O₃(111), with 3.4 bridging OH per nm²", "species": "Hf(NMe2)4 (tetrakis(dimethylamido)hafnium), after a reaction on the surface. It has become C8H25HfN4 (with H from the slab, bonded to the surface's In and O). Within the slab 1 In–O and 1 O–H bonds opened.", "structure_from": "r²SCAN+rVV10 in our DFT code relaxed it, after a search with a learned potential. That search was for the whole adsorbate and met this product on the way, so other products may lie lower, and the barrier to it wasn't calculated. In that functional it lies at -2.71 eV from the clean slab and the free adsorbate.", "series": ["Core levels of the products of the adsorption of compounds of Hf on hydroxylated bixbyite In₂O₃(111), with 3.4 bridging OH per nm², changing the ligands", "Core levels of the products of the adsorption of the compounds M(NMe2)4 on hydroxylated bixbyite In₂O₃(111), with 3.4 bridging OH per nm², changing the central atom M", "Core levels of the products of the adsorption of Hf(NMe2)4 on hydroxylated crystalline oxides, changing the oxide", "Core levels of the products of the adsorption of Hf(NMe2)4 on bixbyite In₂O₃(111), changing how the surface is ended"], "slab": "The slab was cut from the bulk crystal, with 3 trilayers, of which the lowest is held. Water was split on it, at places that were sought with the learned potential PET-MAD and ranked in r²SCAN+rVV10. Its back has the same ending, which is held too. Here its cell has 36 H, 78 O, 48 In, Hf, 8 C and 4 N in all, on 1.78 nm², which makes 0.56 of the added species per nm².", "definition": "A binding energy is the energy that takes one electron out of that atom's core shell, with the other electrons relaxed and the nuclei held, as in the main line of an X-ray photoelectron spectrum (XPS). It counts from the clean face's vacuum level, with the substrate's own lines held where they are on the clean face, as spectra are aligned in practice. A measured spectrum counts from the sample's Fermi level, and so lies several eV lower, so it's the distances between the lines here, the substrate's included, that compare with one. A shift is this line less the other, so that a positive one is a higher binding energy. Its initial-state part is the change in the depth of the shell's Kohn–Sham level without a hole, and its final-state part is the rest, which is negative where the hole is better screened. Satellites, multiplets and vibrations are left out.", "method": "Plane-wave PAW DFT in VASP 6.6.1, in r²SCAN, HSE06 and PBEsol, all on that one structure, with a cutoff of 450 eV, real-space projectors, Gaussian smearing of 0.05 eV, the Γ point, and the Coulomb kernel cut off across the vacuum. The PAW files are H, O, In_d, Hf_sv_GW, C and N_GW. Each energy is the difference of two self-consistent total energies, with and without the hole (ΔSCF). The hole is spherical and has no spin, and the rest of the core is frozen. The runs have no spin. The electron leaves the slab. Our own classical correction turns the thin slab, with a hole in every cell, into a thick solid with one hole. It treats the hole as a charge in a layered dielectric (after Komsa and Pasquarello, Phys. Rev. Lett. 110, 095505, 2013), whose permittivity is the slab's own answer to a field in r²SCAN. With a hole the bands' fillings are held, with few or no empty bands, so VASP's warnings of too few bands and of their order are expected. The energy is minimised until a step gains under 3 meV, or for at most 16 steps (twice, if those still gain over 30), in PBEsol from the ground state's orbitals, and then in each other functional from the last one's. That aims at the state which grows out of the ground state, though where the hole pulls an empty level down, electrons can drift into it. Charges are Bader's, from critic2, and count the hole's own. They're only a rough guide to a shift, since a hole makes its atom's basin swell, and the border between two atoms of one element moves easily. So a species' gain of Bader electrons overstates what the hole draws from the slab, most of all where its atom is bonded to the surface. A bond here is a distance within about 0.4 Å of the sum of two covalent radii.", "scale": "The calculation gives only differences, so each functional is made to match one measured line of each element, which no shift depends on: Hf 4f7/2 at 14.2 eV from the Fermi level in hafnium (as given by the X-Ray Data Booklet), with HSE06 made to match r²SCAN on HfCl4 gas instead; N 1s at 405.52 eV in NH3 gas (as given by Jana and Herbert, 2023); C 1s at 290.84 eV in CH4 gas (as given by Wang and Chong, 2025); In 3d5/2 at 443.9 eV from the Fermi level in indium (as given by the X-Ray Data Booklet), with HSE06 made to match r²SCAN on InMe3 gas instead; O 1s at 539.9 eV in H2O gas (as given by Ozaki et al., 2016). ", "known_errors": "Our lab check was on OH, water and small molecules on oxides, half of them on TiO₂. r²SCAN missed 14 measured shifts between two lines of one element in one sample by 0.30 eV on average, or 11% of their mean size (HSE06 by 0.31 eV and PBEsol by 0.29 eV), and by 1.1 at most, and had the right sign in 14 of the 14 of 0.2 eV or more. It missed 4 distances between lines of unlike elements by 0.34 eV on average, or 0.16% (HSE06 by 0.26 eV and PBEsol by 0.53 eV), and by 0.5 at most. That met our own marks. It had no case like this one, with such a species on this sort of substrate, so these values' errors may be larger. A transition metal's own line in a compound is less sure: r²SCAN missed 6 measured shifts of Ti, Cr, Fe and Co between gases by 0.45 eV on average, or 18% (HSE06 by 0.30 eV). The scale of Hf and In is set in a metallic crystal, and carries over to other materials less well. On such scales r²SCAN's binding energies of gases were off from measurements by -0.1 to +0.1 eV for Sn, -1.2 to -0.3 eV for Ti, -1.1 to -0.3 eV for Cr, +0.3 to +0.4 eV for Fe and +0.2 to +0.9 eV for Co (at most 0.3%), and no other element was tested. A distance between such a line and another element's has that error too, and shifts between like compounds should be surer. On the molecules by which we chose the PAW files, r²SCAN's shifts differed on average from those of all-electron PySCF, whose whole core relaxes, by 0.04 eV for Hf (2%; 3 molecules; 0.25 eV in the final-state part alone), 0.04 eV for N (1%; 8 molecules; 0.02 eV in the final-state part alone), 0.05 eV for C (1%; 10 molecules; 0.03 eV in the final-state part alone), 0.04 eV for In (2%; 3 molecules; 0.08 eV in the final-state part alone) and 0.03 eV for O (2%; 8 molecules; 0.05 eV in the final-state part alone). In tests on a few insulators and semiconductors, a line moved by 0.03 eV on average and 0.16 at most with the holes twice as far apart, at the same coverage (21 holes, in PBEsol); by 0.03 eV on average and 0.10 at most with a thicker slab (9 holes, in PBEsol); by 0.01 eV on average and 0.08 at most with a finer k-mesh (15 holes, in PBEsol); by 0.03 eV on average and 0.13 at most with a cutoff of 600 eV and exact projectors (9 holes, in r²SCAN). Between our thin slabs of one compound, the distance of the substrate's own lines from each other varies by up to about 0.4 eV (0.7 in SrTiO₃). No shift of a surface species from a free molecule was checked against measurements, and such a one also has the error of the face's vacuum level. The lines are for this coverage, and include the field of the species in the other cells. In three PBEsol tests outside metals, a quarter of the coverage moved a line by 0.14 to 0.37 eV, or 14 to 27% of the species' change to the vacuum level. A line also depends on its structure: bonds 0.02 Å shorter moved one molecule's Hf 4f by 0.22 eV.", "not_calculated": "The lines of 1 further sort of atom in or beside the species.", "substrate": {"about": "Its own lines are of a hole on one atom near the clean slab's middle, which is only 4 Å under its outermost atoms, moved by their initial-state shifts to the mean of that element's atoms there.", "binding_energy_eV": {"In 3d5/2": {"r²SCAN": 448.24, "HSE06": 448.26, "PBEsol": 448.19}, "O 1s": {"r²SCAN": 533.87, "HSE06": 533.83, "PBEsol": 534.06}}, "standard_deviation_of_those_atoms'_levels_in_r²SCAN_eV": {"In": 0.26, "O": 0.22}, "electronic_permittivity_in_the_slab's_middle_in_r²SCAN": 4.4, "change_of_the_vacuum_level_from_the_clean_face's_in_r²SCAN_eV": 0.09}, "lines": [{"line": "Hf 4f7/2", "atom": "Hf1", "which_is": "Hf in C8H25HfN4, bonded to 4 N, and to 2 O of the surface", "atoms_like_it_with_itself": 1, "bond_lengths_ang": {"N": [2.07, 2.11, 2.28, 2.35], "surface O": [2.18, 2.22]}, "height_over_the_clean_face's_outermost_heavy_atom_ang": 1.5, "binding_energy_eV": {"r²SCAN": 20.03, "HSE06": 20.01, "PBEsol": 19.72}, "shifts": [{"from": "free Hf(NMe2)4's Hf bonded to 4 N", "eV": {"r²SCAN": -0.16, "HSE06": -0.18, "PBEsol": -0.2}, "initial-state_part_in_r²SCAN_eV": 0.78, "final-state_part_in_r²SCAN_eV": -0.94}], "in_r²SCAN": {"bader_charge_without_and_with_the_hole_e": [2.51, 2.53], "species'_gain_of_bader_electrons_with_the_hole": 0.32, "correction_for_the_hole's_images_already_included_eV": 2.14}}, {"line": "N 1s", "atom": "N2", "which_is": "N in C8H25HfN4, bonded to 2 C and Hf, and to In of the surface", "atoms_like_it_with_itself": 1, "bond_lengths_ang": {"C": [1.45, 1.46], "Hf": [2.28], "surface In": [2.32]}, "height_over_the_clean_face's_outermost_heavy_atom_ang": 0.6, "binding_energy_eV": {"r²SCAN": 402.09, "HSE06": 402.14, "PBEsol": 402.26}, "shifts": [{"from": "free Hf(NMe2)4's N bonded to 2 C and Hf", "eV": {"r²SCAN": -0.87, "HSE06": -0.86, "PBEsol": -0.87}, "initial-state_part_in_r²SCAN_eV": 0.36, "final-state_part_in_r²SCAN_eV": -1.23}], "in_r²SCAN": {"bader_charge_without_and_with_the_hole_e": [-1.27, -1.21], "species'_gain_of_bader_electrons_with_the_hole": 0.25, "correction_for_the_hole's_images_already_included_eV": 2.01}}, {"line": "C 1s", "atom": "C3", "which_is": "C in C8H25HfN4, bonded to 3 H and N", "atoms_like_it_with_itself": 8, "bond_lengths_ang": {"H": [1.09, 1.1, 1.1], "N": [1.45]}, "height_over_the_clean_face's_outermost_heavy_atom_ang": 3.4, "binding_energy_eV": {"r²SCAN": 289.81, "HSE06": 289.81, "PBEsol": 289.84}, "shifts": [{"from": "free Hf(NMe2)4's C bonded to 3 H and N (the mean of 8 such atoms, at 290.92 eV in r²SCAN, which lie from 290.85 to 290.98)", "eV": {"r²SCAN": -1.1, "HSE06": -1.13, "PBEsol": -1.05}, "initial-state_part_in_r²SCAN_eV": -0.19, "final-state_part_in_r²SCAN_eV": -0.91}], "in_r²SCAN": {"bader_charge_without_and_with_the_hole_e": [0.4, -0.74], "species'_gain_of_bader_electrons_with_the_hole": 0.14, "range_of_the_like_atoms'_initial-state_shifts_from_this_one_eV": [-0.15, 0.36], "correction_for_the_hole's_images_already_included_eV": 2.28}}, {"line": "N 1s", "atom": "N4", "which_is": "N in C8H25HfN4, bonded to H, 2 C and Hf", "atoms_like_it_with_itself": 1, "bond_lengths_ang": {"H": [1.05], "C": [1.47, 1.47], "Hf": [2.35]}, "hydrogen_bonds": ["donated to O, 1.60 Å from the H"], "height_over_the_clean_face's_outermost_heavy_atom_ang": 1.9, "binding_energy_eV": {"r²SCAN": 403.49, "HSE06": 403.56, "PBEsol": 403.61}, "shifts": [{"from": "free Hf(NMe2)4's N bonded to 2 C and Hf", "eV": {"r²SCAN": 0.53, "HSE06": 0.56, "PBEsol": 0.48}, "initial-state_part_in_r²SCAN_eV": 1.06, "final-state_part_in_r²SCAN_eV": -0.53}], "in_r²SCAN": {"bader_charge_without_and_with_the_hole_e": [-1.25, -1.23], "species'_gain_of_bader_electrons_with_the_hole": 0.16, "correction_for_the_hole's_images_already_included_eV": 2.14}}, {"line": "N 1s", "atom": "N5", "which_is": "N in C8H25HfN4, bonded to 2 C and Hf", "atoms_like_it_with_itself": 2, "bond_lengths_ang": {"C": [1.45, 1.45], "Hf": [2.11]}, "height_over_the_clean_face's_outermost_heavy_atom_ang": 3.1, "binding_energy_eV": {"r²SCAN": 401.68, "HSE06": 401.69, "PBEsol": 401.92}, "shifts": [{"from": "free Hf(NMe2)4's N bonded to 2 C and Hf", "eV": {"r²SCAN": -1.27, "HSE06": -1.31, "PBEsol": -1.21}, "initial-state_part_in_r²SCAN_eV": -0.36, "final-state_part_in_r²SCAN_eV": -0.91}], "in_r²SCAN": {"bader_charge_without_and_with_the_hole_e": [-1.28, -1.19], "species'_gain_of_bader_electrons_with_the_hole": 0.19, "range_of_the_like_atoms'_initial-state_shifts_from_this_one_eV": [0.0, 0.11], "correction_for_the_hole's_images_already_included_eV": 2.24}}, {"line": "In 3d5/2", "atom": "In6", "which_is": "surface In bonded to 5 O, and to N of the species", "atoms_like_it_with_itself": 1, "bond_lengths_ang": {"O": [2.12, 2.22, 2.23, 2.24, 2.3], "species N": [2.32]}, "height_over_the_clean_face's_outermost_heavy_atom_ang": -1.6, "binding_energy_eV": {"r²SCAN": 448.45, "HSE06": 448.49, "PBEsol": 448.34}, "shifts": [{"from": "the substrate's own line", "eV": {"r²SCAN": 0.2, "HSE06": 0.23, "PBEsol": 0.15}, "initial-state_part_in_r²SCAN_eV": 0.28, "final-state_part_in_r²SCAN_eV": -0.08}], "in_r²SCAN": {"bader_charge_without_and_with_the_hole_e": [1.88, 2.27], "correction_for_the_hole's_images_already_included_eV": 1.88}}, {"line": "O 1s", "atom": "O7", "which_is": "surface O bonded to 2 In, and to Hf of the species", "atoms_like_it_with_itself": 1, "bond_lengths_ang": {"In": [2.23, 2.23], "species Hf": [2.18]}, "height_over_the_clean_face's_outermost_heavy_atom_ang": -0.4, "binding_energy_eV": {"r²SCAN": 533.81, "HSE06": 533.74, "PBEsol": 533.98}, "shifts": [{"from": "the substrate's own line", "eV": {"r²SCAN": -0.06, "HSE06": -0.08, "PBEsol": -0.07}, "initial-state_part_in_r²SCAN_eV": 0.13, "final-state_part_in_r²SCAN_eV": -0.19}], "in_r²SCAN": {"bader_charge_without_and_with_the_hole_e": [-1.3, -0.82], "correction_for_the_hole's_images_already_included_eV": 1.94}}, {"line": "O 1s", "atom": "O8", "which_is": "surface O bonded to 3 In", "atoms_like_it_with_itself": 1, "bond_lengths_ang": {"In": [2.09, 2.17, 2.19]}, "hydrogen_bonds": ["accepted from N, 1.60 Å from the H"], "height_over_the_clean_face's_outermost_heavy_atom_ang": -0.5, "binding_energy_eV": {"r²SCAN": 533.55, "HSE06": 533.48, "PBEsol": 533.78}, "shifts": [{"from": "the substrate's own line", "eV": {"r²SCAN": -0.32, "HSE06": -0.35, "PBEsol": -0.27}, "initial-state_part_in_r²SCAN_eV": -0.37, "final-state_part_in_r²SCAN_eV": 0.05}], "in_r²SCAN": {"bader_charge_without_and_with_the_hole_e": [-1.26, -0.8], "correction_for_the_hole's_images_already_included_eV": 1.89}}, {"line": "O 1s", "atom": "O9", "which_is": "surface O bonded to H and In, and to Hf of the species", "atoms_like_it_with_itself": 1, "bond_lengths_ang": {"H": [0.96], "In": [2.26], "species Hf": [2.22]}, "height_over_the_clean_face's_outermost_heavy_atom_ang": 0.5, "binding_energy_eV": {"r²SCAN": 535.63, "HSE06": 535.56, "PBEsol": 535.64}, "shifts": [{"from": "the substrate's own line", "eV": {"r²SCAN": 1.76, "HSE06": 1.73, "PBEsol": 1.59}, "initial-state_part_in_r²SCAN_eV": 0.63, "final-state_part_in_r²SCAN_eV": 1.13}], "in_r²SCAN": {"bader_charge_without_and_with_the_hole_e": [-1.34, -0.83], "correction_for_the_hole's_images_already_included_eV": 2.01}}], "agreement_of_the_functionals": {"shifts_whose_sign_they_agree_on": 8, "shifts_whose_sign_they_disagree_on": 0, "other_shifts_within_0.1_eV_of_zero_in_one_or_more": 1, "their_mean_span": "0.07 eV, or 11% of the shifts' mean size"}, "clean_face's_top_atoms'_binding_energies_in_r²SCAN_eV": ["O bonded to H and 2 In, 0.0 Å deep: 535.39", "In bonded to 6 O, 1.2 Å deep: 448.66", "O bonded to H and 3 In, 0.3 Å deep: 536.43", "O bonded to 3 In, 0.8 Å deep: 533.67", "In bonded to 5 O, 1.3 Å deep: 448.44", "O bonded to 4 In, 2.2 Å deep: 533.57", "O bonded to 4 In, 1.9 Å deep: 534.00", "In bonded to 5 O, 1.7 Å deep: 448.78"], "structure": {"about": "In Å, with z along the outward normal. The atoms with lines are numbered, and the rest of the species and the slab's nearest atoms follow.", "cell_ang": [[14.324, 0.0, 0.0], [-7.162, 12.405, 0.0], [0.0, 0.0, 25.0]], "atoms": ["Hf1 0.00 0.00 0.00", "N2 -2.04 -0.51 -0.87", "C3 -1.33 2.25 1.90", "N4 2.06 1.05 0.46", "N5 -1.00 0.87 1.64", "In6 -1.26 -0.22 -3.04", "O7 0.54 -0.91 -1.90", "O8 2.33 2.06 -1.97", "O9 -0.35 1.94 -1.00", "H 2.25 1.49 -0.48", "C -1.74 0.06 2.60", "H -1.41 0.26 3.64", "H -2.82 0.29 2.58", "H -1.62 -1.00 2.41", "H -2.40 2.46 1.73", "H -0.75 2.94 1.28", "H -1.12 2.53 2.94", "C -3.14 0.36 -0.49", "C -2.43 -1.86 -0.51", "H -3.34 0.33 0.58", "H -2.96 1.40 -0.77", "H -4.09 0.05 -0.97", "H -1.67 -2.60 -0.77", "H -3.38 -2.16 -1.00", "H -2.63 -1.95 0.57", "C 2.01 2.17 1.41", "C 3.18 0.15 0.76", "H 1.33 2.93 1.04", "H 3.01 2.61 1.53", "H 1.66 1.82 2.39", "H 3.24 -0.63 0.01", "H 4.13 0.72 0.76", "H 3.05 -0.29 1.75", "C 0.88 -1.57 2.59", "N 0.62 -1.60 1.16", "C 1.06 -2.88 0.65", "H 0.71 -0.58 3.00", "H 0.25 -2.28 3.14", "H 1.92 -1.85 2.80", "H 1.02 -2.90 -0.44", "H 2.11 -3.09 0.92", "H 0.46 -3.71 1.05", "H -1.04 2.43 -0.54", "In 3.90 3.00 -2.98", "O -2.95 0.99 -3.45", "In 0.58 3.13 -2.69", "In 2.14 0.16 -3.04", "O 0.27 1.24 -3.72", "H -0.70 -4.74 -0.55", "O -1.64 -2.41 -3.36", "O -1.00 -4.65 -1.46", "O 3.65 -1.10 -2.19", "O -1.38 -0.36 -5.33", "In -5.03 0.33 -3.24", "In -3.55 -3.33 -3.21", "O 2.19 -4.11 -2.30", "In 0.24 -3.37 -2.86", "H 5.69 2.13 -0.84", "O 2.26 4.03 -3.93", "O 4.06 1.07 -3.93", "O -5.12 2.27 -2.40", "In -3.31 3.14 -3.02", "O -5.06 -1.75 -3.37", "O -5.23 -4.32 -2.40", "O -1.33 3.76 -3.49", "O 5.64 2.01 -1.79"]}, "run_times": ["the ground state of a slab in VASP, in PBEsol and then r²SCAN and then HSE06, with its answer to a field (175 atoms): 8,626 s on 16 vCPUs (AMD EPYC).", "a core hole of a slab in VASP, in PBEsol and then r²SCAN and then HSE06, 9 runs (175 atoms): 3,966 to 7,323 s each on 16 vCPUs (AMD EPYC, Intel Xeon)."]}